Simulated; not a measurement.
{"formula": "BaRhF6", "space_group": "Fm-3m", "property": "band gap", "method": {"name": "HSE06, without phonons or spin–orbit coupling", "program": "dft", "known_error": "In our one test on a magnet of a 4d or 5d metal HSE06's gap was about 2 eV wider than the measured one, and in 44 magnetic insulators of 3d metals it missed by 0.7 eV on average."}, "notes": ["Whether the gap is direct is judged in the zone of the magnetic cell, which is twice as large as the crystal's primitive cell and folds its bands.", "An atomic sphere holds only a third to three quarters of a 4d or 5d ion's spin.", "The remaining notes are on the crystal's structure and ground state.", "r²SCAN can choose the wrong magnetic order, or give one to a crystal that really has none."], "caution": "The crystal's structure or ground state is in some doubt; see the notes after the results.", "values": {"band_gap_eV": 2.38, "gap_type": "direct", "least_direct_gap_eV": 2.38, "sizes_of_the_largest_moments_within_atomic_spheres_μB": {"Rh": 0.62}}, "structure": {"cell": {"a": 8.98}, "sites": [["Ba", "4a", 0, 0, 0], ["Rh", "4b", 0.5, 0.5, 0.5], ["F", "24e", 0.2869, 0, 0]], "relaxed_in": "r²SCAN", "starting_structure": "a calculated one from the Alexandria database"}, "ground_state": {"method": "r²SCAN", "program": "dft", "energy_above_hull_meV_per_atom": 95, "band_gap_eV": 0.54, "magnetic_order": "antiferromagnetic", "kind_of_order_is_decided_in_this_method": false}, "notes_on_the_results": {"notes": ["The remaining notes are on the crystal's structure and ground state.", "The crystal lies 95 meV per atom above another structure of this formula, one built by analogy with a form of BaIrF₆, in space group R-3.", "Another structure of this formula, one from the Materials Project in space group R-3m, lies 90 meV per atom below the crystal.", "The magnetic order is undecided, since the lowest states are too close to rank with confidence.", "The gap depends on the order: in r²SCAN and on the same k-points, another state, with a net moment of 1.0 μB per formula unit, has a gap that is 0.09 eV narrower.", "A distortion to a lower symmetry strains the crystal by up to 0.3% and shifts atoms by up to 0.04 Å, which is averaged out in the structure that is given.", "The ground state leaves out spin–orbit coupling, which is strong on Rh, and can change or remove the moments, and with them the order and any gap."]}, "run_times": {"this_property": ["HSE06 single point with band energies (16 atoms, 32 k-points, bands at 2 k-points, spin-polarised): 35 s on 16 vCPUs (AMD EPYC)."]}}